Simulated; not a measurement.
{"series": "Defects on Ga's site in α-Ga2O3, at a charge of +3, as scatterers of heat", "what_changes": "the guest", "about": "These values are gathered from the members' own records, and the series may have further members that aren't given here. A pair of members is compared in the methods that have both. The methods disagree on it if two put it in opposite orders, each by more than any stated margin, and it's otherwise too close to tell if one is within that margin. Signs are counted likewise. A percentage is null where the mean size is within the margin. Agreement between methods doesn't show that they're right.", "quantities": [{"quantity": "the thermal resistivity that 1e20 defects per cm³ add at 300 K, in m K/kW", "methods_and_checks": ["Each value is from VASP's force constants in that method, our T-matrix for one defect, and phono3py's Boltzmann equation, with our own sum over the three lowest branches. HSE06 and PBEsol take part of their force constants from r²SCAN, so the three aren't independent. Scattering by free carriers is left out, and for dopants that give them the measured added resistivity is typically four times r²SCAN's. For other impurities r²SCAN's is typically off by a factor of 1.6, either way. Both missed our pass mark of 1.5. Defects nearly always lower the conductivity, so the tally of signs says little here."], "members": [{"member": "Mo", "r²SCAN": 13.3, "HSE06": 13.4, "PBEsol": 14.8}, {"member": "W", "r²SCAN": 19.8, "HSE06": 20.0, "PBEsol": 21.3}], "agreement": {"all methods": {"on_each_member's_sign": {"agree": 2, "disagree": 0}, "on_each_pair's_order": {"agree": 1, "disagree": 0}}, "HSE06 against r²SCAN": {"on_each_member's_sign": {"agree": 2, "disagree": 0}, "on_each_pair's_order": {"agree": 1, "disagree": 0}, "mean_difference": 0.15, "mean_absolute_difference_as_percent_of_the_mean_size": 0.9, "mean_absolute_difference_in_changes_between_members_as_percent_of_their_mean_size": 1.5}, "PBEsol against r²SCAN": {"on_each_member's_sign": {"agree": 2, "disagree": 0}, "on_each_pair's_order": {"agree": 1, "disagree": 0}, "mean_difference": 1.5, "mean_absolute_difference_as_percent_of_the_mean_size": 9.1, "mean_absolute_difference_in_changes_between_members_as_percent_of_their_mean_size": 0.0}}}, {"quantity": "the fall in the conductivity, as a mean over directions, at 300 K with 1e20 defects per cm³, in per cent", "methods_and_checks": ["Each value is from VASP's force constants in that method, our T-matrix for one defect, and phono3py's Boltzmann equation, with our own sum over the three lowest branches. HSE06 and PBEsol take part of their force constants from r²SCAN, so the three aren't independent. Scattering by free carriers is left out, and for dopants that give them the measured added resistivity is typically four times r²SCAN's. For other impurities r²SCAN's is typically off by a factor of 1.6, either way. Both missed our pass mark of 1.5. Defects nearly always lower the conductivity, so the tally of signs says little here."], "members": [{"member": "Mo", "r²SCAN": 17.7, "HSE06": 16.3, "PBEsol": 18.2}, {"member": "W", "r²SCAN": 24.2, "HSE06": 22.5, "PBEsol": 24.3}], "agreement": {"margin": 1.0, "all methods": {"on_each_member's_sign": {"agree": 2, "disagree": 0}, "on_each_pair's_order": {"agree": 1, "disagree": 0}}, "HSE06 against r²SCAN": {"on_each_member's_sign": {"agree": 2, "disagree": 0}, "on_each_pair's_order": {"agree": 1, "disagree": 0}, "mean_difference": -1.55, "mean_absolute_difference_as_percent_of_the_mean_size": 7.4, "mean_absolute_difference_in_changes_between_members_as_percent_of_their_mean_size": 4.6}, "PBEsol against r²SCAN": {"on_each_member's_sign": {"agree": 2, "disagree": 0}, "on_each_pair's_order": {"agree": 1, "disagree": 0}, "mean_difference": 0.3, "mean_absolute_difference_as_percent_of_the_mean_size": 1.4, "mean_absolute_difference_in_changes_between_members_as_percent_of_their_mean_size": 6.2}}}, {"quantity": "the guest's mean stiffness against being moved alone, as a change in per cent from that of the atom that it replaces", "methods_and_checks": ["Each value is from VASP's force constants in that method, our T-matrix for one defect, and phono3py's Boltzmann equation, with our own sum over the three lowest branches. HSE06 and PBEsol take part of their force constants from r²SCAN, so the three aren't independent. Scattering by free carriers is left out, and for dopants that give them the measured added resistivity is typically four times r²SCAN's. For other impurities r²SCAN's is typically off by a factor of 1.6, either way. Both missed our pass mark of 1.5."], "members": [{"member": "Mo", "r²SCAN": 117.0, "HSE06": 138.0, "PBEsol": 126.0}, {"member": "W", "r²SCAN": 139.0, "HSE06": 156.0, "PBEsol": 149.0}], "agreement": {"margin": 2.0, "all methods": {"on_each_member's_sign": {"agree": 2, "disagree": 0}, "on_each_pair's_order": {"agree": 1, "disagree": 0}}, "HSE06 against r²SCAN": {"on_each_member's_sign": {"agree": 2, "disagree": 0}, "on_each_pair's_order": {"agree": 1, "disagree": 0}, "mean_difference": 19.0, "mean_absolute_difference_as_percent_of_the_mean_size": 14.8, "mean_absolute_difference_in_changes_between_members_as_percent_of_their_mean_size": 18.2}, "PBEsol against r²SCAN": {"on_each_member's_sign": {"agree": 2, "disagree": 0}, "on_each_pair's_order": {"agree": 1, "disagree": 0}, "mean_difference": 9.5, "mean_absolute_difference_as_percent_of_the_mean_size": 7.4, "mean_absolute_difference_in_changes_between_members_as_percent_of_their_mean_size": 4.5}}}]}